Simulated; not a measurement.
{"formula": "Np2Co2In", "space_group": "P4/mbm", "property": "surface energy and work function", "of": {"face": "(1 0 0)", "termination": "Np, with Co at 0.28 Å beneath it as cut"}, "method": {"name": "r²SCAN on a slab", "program": "dft", "known_error": "In our r²SCAN tests on four faces of Fe and Ni, work functions were 0.25 to 1.0 eV too low, and Fe's mean surface energy matched measurement; other magnets' are untested."}, "notes": ["The slab was started in the crystal's magnetic order, and no other was tried at the face.", "Its f electrons can settle in other orbitals than the crystal's, which isn't checked directly. In our tests that moved a metal's surface energy by about 0.1 J/m², and made an oxide's far too high.", "The surface stress is rough: in our test on one face of a metal, it went from 0.8 to 1.9 N/m with the mesh and the thickness.", "The moments are sizes, for each element's outermost atoms, however deep those lie. Each is within a sphere whose radius is about 0.4 of its atom's shortest bond, so a change in that bond at the face changes the value by that alone.", "The cut breaks 15.6 Np–Co (2.74 Å), 15.6 Np–In (3.28 Å) and 7.8 Co–In (2.96 Å) bonds per nm², for the two new faces together.", "The slab is bare and stoichiometric. A learned potential (PET-OMat) chose its cut and starting positions, from which r²SCAN relaxed it. A reconstruction may have been missed, and no other thickness was tried.", "The values leave out spin–orbit coupling.", "The remaining notes are on the crystal's structure and ground state.", "r²SCAN puts the magnetic metals Cr, Fe and Co too low in energy beside many of their compounds, so one that has been made can seem unstable, most of all where that element is among its competing phases.", "A partly filled 5f shell has several states in r²SCAN, and a calculation can end in one that is up to 0.1 eV per atom above the lowest, with another gap and another ranking of the magnetic orders. In our tests, r²SCAN's volumes for metals with moments on uranium, plutonium or americium ran from 6% too small to 15% too large.", "The ground state's moments on neptunium are the spins alone, without the orbital moments that spin–orbit coupling brings. The real moments on neptunium, and their order, may be quite different, and in many such metals they vanish.", "DFT can miss strong correlation in the 5f bands of neptunium, so the real states at the Fermi level may be quite different.", "r²SCAN can give a metal moments that are too large, or that the real one lacks, and can choose the wrong order."], "structure": {"cell": {"a": 7.557, "c": 3.391}, "sites": [["Np", "4g", 0.1678, 0.6678, 0], ["Co", "4h", 0.3694, 0.8694, 0.5], ["In", "2b", 0, 0, 0.5]], "relaxed_in": "r²SCAN", "starting_structure": "a calculated one from the Open Quantum Materials Database", "slab": {"atoms": 20, "thickness_A": 15.1, "surface_cell": {"a": 3.39, "b": 7.56, "gamma": 90.0}}}, "values": {"surface_energy_J_per_m2": 1.31, "work_function_eV": 2.9, "tensile_surface_stress_averaged_over_directions_N_per_m": 0.6, "outer_atoms_move_out_from_slab_middle_A": {"Np": 0.06}, "moment_within_spheres_of_topmost_atoms_μB": {"Np": 3.82, "Co": 1.54}, "their_moment_within_spheres_in_the_crystal_μB": {"Np": 3.44, "Co": 1.25}}, "ground_state": {"method": "r²SCAN", "program": "dft", "energy_above_hull_meV_per_atom": 50, "magnetic_order": "ferrimagnetic"}, "notes_on_the_results": {"notes": ["Another cut of this face gives 1.4 J/m²."]}, "run_times": {"this_property": ["The learned potential PET-OMat, first guess at the structure, which DFT may not use (10 atoms): 11 s on 4 vCPUs (AMD EPYC).", "The learned potential PET-OMat, screening and relaxations of candidate slabs, 3 runs (at most 96 atoms): from 60 s (1 face) to 4.4 min (9 faces) on 16 vCPUs (AMD EPYC), summing to 6.5 min.", "r²SCAN relaxation in a fixed cell, with its SCF unconverged, 3 runs (spin-polarised, cell with vacuum): from 26 min (20 atoms, 55 k-points, 3 steps) to 73 min (50 atoms, 20 k-points) on 16 vCPUs (Intel Xeon), summing to 2.5 h.", "r²SCAN relaxation in a fixed cell, out of memory (50 atoms, 20 k-points, spin-polarised, cell with vacuum): 2 s on 32 vCPUs (Intel Xeon).", "r²SCAN relaxation in a fixed cell, 4 runs (spin-polarised, cell with vacuum): from 47 min (20 atoms, 44 k-points, 7 steps) to 4.7 h (20 atoms, 55 k-points, 12 steps) on 16 vCPUs (Intel Xeon), summing to 9.1 h.", "r²SCAN single point, 2 runs (spin-polarised, cell with vacuum): 32 min (20 atoms, 128 k-points) and 4.7 h (40 atoms, 64 k-points) on 32 vCPUs.", "r²SCAN single point, 5 runs (spin-polarised): from 4.8 min (10 atoms, 1,152 k-points) to 43 min (20 atoms, 96 k-points, cell with vacuum) on 16 vCPUs (Intel Xeon), summing to 1.7 h.", "r²SCAN single point, with its SCF unconverged (40 atoms, 64 k-points, spin-polarised, cell with vacuum): 81 min on 16 vCPUs (Intel Xeon).", "Together these used 403 vCPU-hours.", "These runs were for 5 cuts of its faces together."]}}